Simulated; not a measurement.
{"what": "One Ar atom of 75 eV hits a rearranged form of amorphous SiO₂ with F, along the normal, as an ion from a plasma would", "aimed_at": "a point 0.1 Å from the highest Si atom", "series": "Other records change one of the energy, the projectile, the angle, the aim and the surface.", "method": "Born–Oppenheimer dynamics on r²SCAN forces from plane-wave PAW DFT in VASP, at a cutoff of 400 eV, with the PAW files O_GW_new, Si_GW, H_GW, F_GW_new and Ar_GW, the Γ point, Gaussian smearing of 0.08 eV and no dipole correction. Our script moved the atoms by velocity Verlet, with a varying time step. The slab was relaxed in r²SCAN, to forces of 0.12 eV/Å, and starts at rest, with no thermal or zero-point motion. The Ar arrives as a neutral atom with 75 eV far from the surface, and stands for an ion that has been neutralised on its way in. The atoms at the slab's back are on weak springs, with friction and a mass of at least 16 daltons, so that they take up the shock as a deep solid would. Atoms over 6.8 Å to the side of the first contact have a weaker friction, which takes up what would have spread sideways, unless the projectile has touched them or they're off their sites. Spin-polarised states are tried as atoms come loose. They're also tried every 70 steps while a bond is broken. From 56 fs on, up to 32 more trials come every four steps while a recoil of B, C, N, O, S, Se, Mo or W that has been torn from its bonds has no moment, or has come back with a high spin (when a lower one is tried), and up to 20 of them every ten steps while a bond is broken and there's no spin. A torn recoil counts as loose. If a trial's state is lower, and the atom or group that gains the moment is loose, that gets the difference back as motion, having been pulled back by too high a state. Otherwise the difference is lost. Whatever comes clear of the slab is taken out of the cell, and its energy is corrected for the rest of its way by calculating it and the slab apart. The run ends 60 fs after the last atom had 1 eV or was on its way out, or at a limit of time or steps. It goes on for up to 510 fs after the hardest collision while a halogen, or a projectile heavier than He, is driven in and most of the energy is potential, since it may then rebound. If a bond has changed, an atom other than H is over 2 Å from its place, or the slab has gained or lost an atom, it's then relaxed with its back held, which is a sudden quench. But this flight was stopped early, at 167 fs, and wasn't relaxed, so its greatest and closest values are those up to then.", "surface": "The slab was cut from a glass that the learned potential PET-MAD-S 1.6 quenched from the melt, and that r²SCAN+rVV10 relaxed to zero stress. Its lower part is held, and the cut bonds there are capped with H or OH. That potential chose which silanols to condense, and annealed the top, and r²SCAN+rVV10 then chose among several forms. F took the place of every silanol's OH, and one Si bears two. This is one patch of 1.5 nm² of one glass, whose sites differ from each other and from other patches'. It has strained small rings, and hollows about 5 Å deep. Its highest filled level lies at its back. All that, and any count in its name, describes the surface as it was first made. A further search with nothing added, on learned potentials and then in DFT, found a rearranged form, which is the start here. Its energy against the first, in eV a cell, is -1.61 in r²SCAN+rVV10, -1.81 in RPBE and -1.60 in rev-vdW-DF2. Back bonds broken: 3 Si–O. New ones: 3 Si–O. A real surface needn't have this form. For this impact it was repeated sideways, to 2 times the area. The cell is Si₅₈O₁₀₈F₁₂H₁₂, over 290 Å², and 10.7 Å thick. Here only 38 atoms count as its back, and the rest are free.", "known_errors": "This is one trajectory, and no yield or mean. The first collision changes smoothly with the aim and the energy, but what leaves and what damage stays can change wholly with a shift of a few tenths of an Å, as a real surface's vibrations would bring. The surface is undamaged, where one under a plasma is soon disordered. The electrons stay in their ground state, so an ion's neutralisation energy and any heating of the electrons are left out. Along the part of its path that lies no more than 1 Å outside the slab, Lindhard and Scharff's formula puts the projectile's loss to them at 1.1 eV (1% of its energy), which is only a rough guide for so slow an atom, and ignores the slab's gap, which should lessen it. The usual cells' sizes and frictions were tested with the learned potential NEP89 and a ZBL repulsion, on 780 impacts of Ar at 25 to 75 eV on 13 surfaces, against cells of about 800 to 1,500 atoms, which for the amorphous ones were wider but no deeper. The projectile's fate was the same in 97%, and the energy that it kept differed by a mean 0.4% of the impact's. Where either cell lost an atom off its top, both lost as many in about 70%. The counts of broken bonds differed by 28% of their mean. This sort of impact hasn't been checked against measurements.", "doubts": ["Some of these results are doubtful; see the notes after them."], "depths": "Depths count down from the host's top, which is the highest atom of its own elements in the slab at rest, outside any loose molecule, and are negative above that. Bonds are judged by distance.", "first_atoms_near_the_line_of_flight_in_r²SCAN": [{"atom": "F", "depth_Å": -0.84, "off_the_line_by_Å": 0.89, "bonded_to": "1 Si", "its_shortest_bond_Å": 1.57, "Bader_charge_e": -0.82}, {"atom": "Si", "depth_Å": 0.43, "off_the_line_by_Å": 0.1, "bonded_to": "3 O and 1 F", "its_shortest_bond_Å": 1.57, "Bader_charge_e": 3.24}, {"atom": "O", "depth_Å": 0.0, "off_the_line_by_Å": 1.64, "bonded_to": "2 Si", "its_shortest_bond_Å": 1.61, "Bader_charge_e": -1.61}, {"atom": "O", "depth_Å": 0.82, "off_the_line_by_Å": 1.48, "bonded_to": "2 Si", "its_shortest_bond_Å": 1.61, "Bader_charge_e": -1.61}], "outcome_in_r²SCAN": "The Ar is reflected, and keeps 7.89 eV (10.5% of its energy). Nothing else leaves within 167 fs. Loose when it was stopped, with its fate open: F (8.8 Å beneath the host's top, going down with 0.5 eV along the normal). The computing time ran out before the impact was over, so the slab wasn't relaxed.", "the_trajectory_in_r²SCAN": {"fs": 167, "steps": 139, "the_projectile's_greatest_depth_Å": -0.47, "its_closest_approaches_Å": {"F": 1.4, "O": 1.7, "Si": 1.39}, "falls_to_a_lower_electronic_state": ["0.02 eV at 29 fs, of which 0.02 went back into motion"], "what_came_clear": [{"what": "Ar", "through": "the top", "clear_after_fs": 68, "kinetic_energy_far_away_eV": 7.89, "degrees_from_the_normal": 77, "turned_by_degrees": 103, "cost_of_the_rest_of_its_way_when_taken_out_eV": 0.04}], "greatest_kinetic_energy_of_one_of_the_slab's_atoms_eV": {"O": {"in_the_trajectory": 4.82, "from_a_head-on_collision_of_two_free_atoms": 61.26}, "Si": {"in_the_trajectory": 15.95, "from_a_head-on_collision_of_two_free_atoms": 72.72}, "F": {"in_the_trajectory": 24.15, "from_a_head-on_collision_of_two_free_atoms": 65.53}}, "where_the_energy_is_at_the_end_eV": {"the_motion_of_all_that_left": 7.89, "the_motion_of_all_that_stayed": 19.17, "potential_energy": 40.58, "taken_up_by_friction": 7.79, "lost_in_changes_of_electronic_state": 0.0, "lost_by_the_total's_error": -0.44}, "some_steps": {"columns": ["fs", "the projectile's depth, Å", "its kinetic energy, eV", "its nearest atom, Å", "the slab's kinetic energy, eV", "the potential energy, eV"], "rows": [[0.7, -3.96, 75.01, "F 3.25", 0.0, -0.01], [4.1, -3.31, 74.89, "F 2.63", 0.0, 0.11], [7.5, -2.67, 73.36, "F 2.03", 0.02, 1.61], [11.0, -2.02, 63.92, "F 1.54", 1.04, 10.04], [15.0, -1.39, 46.04, "F 1.43", 12.07, 16.89], [20.3, -0.76, 19.84, "Si 1.39", 31.35, 23.85], [29.6, -0.47, 6.97, "O 1.96", 46.64, 21.42], [40.0, -0.53, 7.62, "O 2.41", 43.72, 23.83], [50.3, -0.67, 7.92, "O 3.00", 38.07, 29.21], [60.8, -0.82, 7.94, "O 3.51", 38.09, 29.04], [101.0, null, null, null, 24.63, 40.84], [141.0, null, null, null, 21.89, 39.82]]}}, "the_hardest_collision": {"about": "The step with the greatest force on the projectile, before anything had left. Its potential energy counts from the slab at rest and the projectile far away, and is a single point in each method on r²SCAN's structures.", "fs": 20.3, "depth_Å": -0.76, "nearest_atom": "Si", "distance_Å": 1.39, "r²SCAN_force_eV_per_Å": 74.6, "the_projectile's_kinetic_energy_eV": 19.84, "potential_energy_eV": {"r²SCAN": 23.85, "r²SCAN+rVV10": 23.73, "PBEsol": 23.02, "RPBE": 24.35}, "the_methods'_spread": "1.33 eV, which is 2% of the impact's energy"}, "starting_structure": {"about": "36 atoms at and beneath the first contact, relaxed in r²SCAN. All places are in Cartesian Å, with x and y from the aim, and z from the host's top. The line of flight crosses x = y = 0 at z = -0.43.", "cell": [[11.864, 12.041, 0.0], [-12.232, 12.041, 0.0], [0.0, 0.0, 24.7]], "r²SCAN_gap_on_these_k-points_eV": 6.52, "atoms": ["F 0.50 -0.74 0.84", "F -3.69 2.02 0.21", "O -1.56 0.50 0.00", "Si -0.09 -0.03 -0.43", "F 3.45 0.91 -0.51", "Si -2.84 1.12 -0.76", "O 0.88 1.19 -0.82", "O 2.52 3.25 -1.22", "O -3.81 -0.07 -1.27", "Si 2.33 1.65 -1.35", "F -3.66 -2.64 -1.39", "O -0.21 -1.11 -1.64", "O -2.27 1.99 -1.99", "O -3.66 4.17 -2.00", "Si -3.74 -1.34 -2.26", "Si 2.75 4.45 -2.29", "O 1.31 5.00 -2.78", "Si -2.58 3.32 -2.86", "O 2.48 1.29 -2.91", "Si -0.78 -1.40 -3.13", "O -1.18 4.07 -3.13", "O -5.10 -1.45 -3.13", "O -2.39 -1.25 -3.16", "O 4.81 0.17 -3.39", "O -0.34 -2.90 -3.55", "O 3.59 3.91 -3.60", "Si 0.00 5.01 -3.73", "Si 3.38 0.58 -4.04", "O -0.12 -0.36 -4.19", "O -3.24 2.88 -4.27", "O -4.75 0.74 -4.32", "Si -0.84 -4.14 -4.48", "O 2.50 -0.69 -4.56", "Si 1.06 -0.43 -5.29", "O 1.18 0.94 -6.14", "O 0.75 -1.59 -6.35"]}, "notes_on_the_results": {"doubts": ["The run reached its limit of computing time at 167 fs, while an atom was still fast or loose or might rebound, so more might yet have happened."]}, "run_times": ["r²SCAN relaxation in VASP, 2 runs (190 atoms): 3,731 to 4,796 s each on 32 vCPUs (AMD EPYC, Intel Xeon).", "single points of a free atom or molecule in VASP, in several spin states (r²SCAN) (1 atoms): 32 s on 16 vCPUs (AMD EPYC).", "a leg of a r²SCAN trajectory in VASP, 12 runs (191 atoms): 7,646 to 31,341 s each on 32 vCPUs (AMD EPYC).", "single points in VASP (r²SCAN, r²SCAN+rVV10, PBEsol, RPBE), 2 runs (190 to 191 atoms): 925 to 1,447 s each on 32 vCPUs (AMD EPYC).", "single points of a free atom or molecule in VASP, in several spin states (r²SCAN, r²SCAN+rVV10, PBEsol, RPBE) (1 atoms): 54 s on 16 vCPUs (AMD EPYC).", "r²SCAN single point in VASP, with Bader's charges by critic2 (190 atoms): 680 s on 32 vCPUs (AMD EPYC)."]}